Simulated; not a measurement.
{"formula": "BaPb2Se3", "space_group": "Immm", "property": "relaxed structure and formation energy", "method": {"name": "r²SCAN+rVV10", "program": "dft"}, "notes": ["A learned potential took the relaxation's first steps, and DFT finished it. No distortion of lower symmetry was looked for, except any that an order of spins or orbitals brings, so the crystal may be unstable against one.", "The values with spin–orbit coupling rest on a further run, with no atom moved. All the others leave it out. In our tests on four compounds of Pb, formation energies lay 0.12 eV per atom below measured enthalpies on average without the coupling, and 0.03 below with it.", "The hull is built from a list of measured and predicted phases of these elements, in the same method. Most of those were relaxed by a learned potential and then loosely by DFT, which in a few left the potential's cell as it was.", "Without spin–orbit coupling, which lowers free atoms of Tl, Pb, Bi and Po, the cohesive energy is too high.", "A label such as Se1 counts that element's sites, in the structure's order.", "The formation energy is relative to bcc Ba, fcc Pb and trigonal Se.", "Our list of phases has no other structure of this formula, so none was compared.", "Without spin–orbit coupling, the gap in r²SCAN+rVV10 of a compound of Pb, Bi or Po can be far wider than the real one, as it is in PbTe and Bi₂Te₃.", "With spin–orbit coupling a gap in r²SCAN+rVV10 is usually too narrow, so it needn't be nearer the real one than the gap without."], "values": {"formation_energy_eV_per_atom": -1.228, "energy_above_hull_meV_per_atom": 17, "cohesive_energy_eV_per_atom": 3.98, "band_gap_eV": 1.71, "gap_is_direct": false, "least_direct_gap_eV": 1.81, "density_g_per_cm3": 6.97, "volume_Å3_per_atom": 31.3, "magnetic_order": "none", "formation_energy_with_spin_orbit_eV_per_atom": -1.153, "band_gap_with_spin_orbit_eV": 1.02, "least_direct_gap_with_spin_orbit_eV": 1.02, "dimensions_of_bonding": 3, "is_polar": false, "nearest_neighbours_Å": {"Pb–Se": 3.06, "Ba–Se": 3.16}, "neighbours": {"Ba": "6 Se (2 at 3.16 and 4 at 3.24 Å) [BaSe₆ octahedron, angles 86 to 94°]", "Pb": "6 Se (2 at 3.06, 2 at 3.15 and 2 at 3.16 Å) [PbSe₆ octahedron]", "Se1": "4 Pb at 3.15 Å and 2 Ba at 3.16 Å", "Se2": "4 Pb (2 at 3.06 and 2 at 3.16 Å) and 2 Ba at 3.24 Å"}, "lowest_mixture_of_other_formulas": [{"formula": "PbSe", "space_group": "Fm-3m", "share_of_atoms": 0.667, "formation_energy_eV_per_atom": -0.669, "structure_is_from": "the Materials Project"}, {"formula": "BaSe", "space_group": "Fm-3m", "share_of_atoms": 0.333, "formation_energy_eV_per_atom": -2.395, "structure_is_from": "the Materials Project"}], "energy_above_that_mixture_meV_per_atom": 17}, "structure": {"cell": {"a": 4.444, "b": 6.312, "c": 13.39}, "sites": [["Ba", "2a", 0, 0, 0], ["Pb", "4i", 0, 0, 0.3337], ["Se", "2d", 0.5, 0, 0.5], ["Se", "4j", 0.5, 0, 0.1764]], "relaxed_in": "r²SCAN+rVV10", "before_relaxation": {"source": "a calculated one from the Alexandria database", "space_group": "Immm", "cell": {"a": 4.495, "b": 6.382, "c": 13.543}, "sites": [["Ba", "2a", 0, 0, 0], ["Pb", "4i", 0, 0, 0.3337], ["Se", "2d", 0.5, 0, 0.5], ["Se", "4j", 0.5, 0, 0.1762]]}}, "notes_on_the_results": {"notes": ["Through its 6 Se, Ba shares edges with 2 Ba and 10 Pb, and corners with 2 Ba (Ba–Se–Ba 180°) and 4 Pb. Through its 6 Se, Pb shares edges with 5 Ba and 7 Pb, and corners with 2 Ba and 4 Pb (Pb–Se–Pb 175 to 180°).", "The relaxed crystal is itself among the listed phases, one from Alexandria.", "No moments survive from a start with parallel spins.", "The band gap is indirect, from a point near k = (0, 0.57, 0) to the zone-boundary point k = (0.5, 0.5, 0). The least direct gap lies at a point near k = (0, 0.58, 0.06). Here k is in the reciprocal axes of the conventional cell."], "on_the_method": {"known_error": "On compounds with a large volume per atom in our tests, it missed measured formation enthalpies by 0.06 eV per atom and volumes by 1.7% on average. Its competing phases and elements may have used any of our builds. Put on one zero, their energies agreed within 0.13 meV per atom in nine of ten, but about one magnetic run in fifty ended in another state."}}, "run_times": {"relaxation_and_ground_state": ["The learned potential PET-MAD, first guess at the structure, which DFT may not use (6 atoms): 8 s on 4 vCPUs (AMD EPYC).", "r²SCAN+rVV10 single point, 2 runs (6 atoms, 48 k-points): 8 s (spin-polarised) and 8 s on 4 vCPUs (Intel Xeon).", "r²SCAN+rVV10 relaxation (6 atoms, 48 k-points, 6 steps): 25 s on 4 vCPUs (Intel Xeon).", "r²SCAN+rVV10 relaxation (6 atoms, 192 k-points, 5 steps): 17 s on 16 vCPUs (Intel Xeon).", "r²SCAN+rVV10 single point with band energies, 5 runs (6 atoms, 48 k-points): from 9 s (bands at 11 k-points) to 25 s (bands at 78 k-points) on 4 vCPUs (Intel Xeon), summing to 71 s.", "r²SCAN+rVV10+SOC single point with band energies, 2 runs (6 atoms, 48 k-points): 10 s (bands at 12 k-points) and 16 s (with a search for the band edges over many further k-points) on 16 vCPUs (Intel Xeon).", "Together these used 19 vCPU-minutes."]}}